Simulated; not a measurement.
{"formula": "CsAu3S2", "space_group": "P-3m1", "property": "phonon spectrum", "method": {"name": "harmonic phonons by finite displacements in r²SCAN+rVV10", "program": "Our DFT code for the forces and phonopy 4.13 for the interpolation, with our own scripts for the force constants and sums", "known_error": "In our tests of r²SCAN on insulators without moments, the highest optical frequency at Γ, without any longitudinal shift, was typically 1.3% from the measured one (91 crystals) and the entropy at 298 K 1.2% (62), with nine in ten within about 6 and 4%, but one soft polar mode was 30% too low."}, "notes": ["The force constants are from frozen waves at 6 distinct wavevectors, on a superlattice that is at least 12 Å across.", "The LO–TO splitting is from Born charges and ε∞ found by perturbation theory in our DFT code with r²SCAN.", "The optical frequencies at Γ are without the shift of the longitudinal modes.", "The sums over the modes are given whether or not the crystal survives to each temperature, and leave out anharmonicity and thermal expansion.", "An instability between the calculated wavevectors could be missed, as could a weak one to a uniform strain.", "The Debye temperature is that of a Debye spectrum with the same mean frequency, and can lie far from the usual one, which rests on the sound waves.", "The dispersion's lines are in the reciprocal axes of the conventional cell, and run from Γ up to the wave that doubles the primitive cell. A point with * is interpolated, which is least sure for the lowest branches, and can make a real mode imaginary. At ζ = 0 the longitudinal modes have their shift for that direction.", "The values leave out spin–orbit coupling.", "The remaining notes are on the crystal's structure and ground state.", "The gap in r²SCAN+rVV10 is typically 20 to 30% too narrow, by our tests.", "With spin–orbit coupling a gap in r²SCAN+rVV10 is usually too narrow, so it needn't be nearer the real one than the gap without."], "caution": "The crystal's structure or ground state is in some doubt; see the notes after the results.", "structure": {"cell": {"a": 6.218, "c": 4.984}, "sites": [["Cs", "1a", 0, 0, 0], ["Au", "3f", 0.5, 0, 0.5], ["S", "2d", "1/3", "2/3", 0.2021]], "relaxed_in": "r²SCAN+rVV10", "starting_structure": "a measured one from the Crystallography Open Database"}, "values": {"has_imaginary_modes": false, "highest_frequency_cm-1": 339, "optical_frequencies_at_gamma_cm-1": [49, 50, 51, 51, 58, 58, 81, 81, 94, 290, 290, 307, 307, 334, 335], "highest_longitudinal_frequency_at_gamma_cm-1": 338, "frequencies_at_zone_boundary_cm-1": {"L": [24, 24, 40, 46, 49, 53, 55, 55, 57, 61, 69, 79, 296, 296, 302, 304, 337, 338], "M": [26, 32, 40, 44, 46, 50, 55, 56, 59, 62, 67, 80, 298, 299, 299, 307, 336, 337], "A": [28, 28, 35, 49, 52, 52, 52, 52, 59, 81, 81, 94, 286, 286, 309, 309, 335, 339]}, "dispersion_cm-1": {"(ζ, 0, 0)": {"ζ = 0": [0, 0, 0, 49, 50, 51, 52, 58, 64, 81, 81, 93, 290, 290, 307, 313, 334, 335], "ζ = 1/8*": [7, 9, 15, 49, 49, 51, 52, 58, 63, 78, 79, 91, 291, 291, 306, 313, 334, 335], "ζ = 1/4*": [14, 18, 29, 48, 49, 51, 53, 58, 60, 73, 75, 87, 293, 293, 304, 311, 335, 336], "ζ = 3/8*": [22, 26, 39, 45, 47, 51, 53, 56, 58, 66, 70, 82, 296, 296, 302, 309, 336, 336], "ζ = 1/2": [26, 32, 40, 44, 46, 50, 55, 56, 59, 62, 67, 80, 298, 299, 299, 307, 336, 337]}, "(ζ, ζ, 0)": {"ζ = 0": [0, 0, 0, 49, 50, 51, 52, 58, 64, 81, 81, 93, 290, 290, 307, 313, 334, 335], "ζ = 1/6*": [12, 23, 32, 46, 50, 52, 52, 57, 59, 72, 72, 85, 294, 294, 304, 310, 335, 336], "ζ = 1/4*": [20, 31, 35, 45, 52, 52, 54, 57, 57, 63, 68, 78, 296, 298, 302, 307, 336, 336], "ζ = 1/3*": [27, 28, 28, 48, 51, 51, 57, 57, 57, 59, 72, 72, 296, 301, 301, 305, 337, 337], "ζ = 1/2": [26, 32, 40, 44, 46, 50, 55, 56, 59, 62, 67, 80, 298, 299, 299, 307, 336, 337]}, "(0, 0, ζ)": {"ζ = 0": [0, 0, 0, 49, 51, 51, 58, 58, 59, 81, 81, 94, 290, 290, 307, 307, 335, 338], "ζ = 1/8*": [10, 10, 13, 49, 51, 51, 57, 57, 59, 81, 81, 94, 289, 289, 307, 307, 335, 338], "ζ = 1/4": [19, 19, 24, 49, 51, 51, 56, 56, 59, 81, 81, 94, 288, 288, 308, 308, 335, 339], "ζ = 3/8*": [25, 25, 32, 49, 51, 51, 54, 54, 59, 81, 81, 94, 287, 287, 309, 309, 335, 339], "ζ = 1/2": [28, 28, 35, 49, 52, 52, 52, 52, 59, 81, 81, 94, 286, 286, 309, 309, 335, 339]}}, "density_of_states": {"bin_width_cm-1": 20, "percent_of_modes": [3, 14, 33, 13, 4, 0, 0, 0, 0, 0, 0, 0, 0, 0, 11, 11, 11]}, "mean_frequency_cm-1": 138, "mean_frequency_by_element_cm-1": {"Cs": 51, "Au": 72, "S": 281}, "debye_temperature_of_the_mean_frequency_K": 265, "widest_gap_cm-1": 192, "branch_groups": [{"branches": 12, "range_cm-1": [0, 94], "kinetic_energy_percent": {"Au": 69, "Cs": 25}}, {"branches": 4, "range_cm-1": [286, 313], "kinetic_energy_percent": {"S": 87, "Au": 13}}, {"branches": 2, "range_cm-1": [334, 339], "kinetic_energy_percent": {"S": 91}}], "zero_point_energy_meV_per_atom": 25.7, "vibrational_free_energy_meV_per_atom": {"50 K": 23, "100 K": 13, "200 K": -19, "298 K": -63, "600 K": -238, "1000 K": -531}, "vibrational_entropy_J_per_K_mol_atoms": {"50 K": 13.0, "100 K": 23.9, "200 K": 37.7, "298 K": 46.8, "600 K": 63.7, "1000 K": 76.3}, "isochoric_heat_capacity_J_per_K_mol_atoms": {"50 K": 13.8, "100 K": 17.8, "200 K": 22.0, "298 K": 23.4, "600 K": 24.5, "1000 K": 24.8}, "isochoric_specific_heat_at_298_K_J_per_g_K": 0.178, "mean_on_site_force_constant_N_per_m": {"Cs": 22, "Au": 121, "S": 164}, "rms_displacement_along_one_axis_at_298_K_Å": {"Cs": 0.184, "Au": 0.171, "S": 0.177}, "rms_displacement_along_one_axis_at_0_K_Å": {"Cs": 0.052, "Au": 0.044, "S": 0.056}, "rms_displacement_by_axis_at_298_K_Å": {"Cs": {"c": 0.184, "perpendicular to c": 0.183}, "Au": {"c": 0.175, "perpendicular to c": 0.169}, "S": {"c": 0.172, "perpendicular to c": 0.18}}}, "ground_state": {"method": "r²SCAN+rVV10", "program": "our DFT code", "energy_above_hull_meV_per_atom": 0, "magnetic_order": "none"}, "repeats": [{"of": "harmonic phonons", "report": ["VASP repeated the harmonic phonons with r²SCAN+rVV10, on our DFT code's structure, at all its wavevectors. The Born charges and ε∞ are our DFT code's.", "Stability of the harmonic phonons in r²SCAN+rVV10: no mode is imaginary at the wavevectors that were calculated, and the interpolation finds none between them, though it can miss a weak instability to a uniform strain.", "At Γ the optical modes are at 49, 50, 51 (×2), 58 (×2), 81 (×2), 94, 289 (×2), 306 (×2), 333 and 334 cm⁻¹. That is without the field of a longitudinal wave, with which the highest is 338 cm⁻¹. No mode elsewhere is higher.", "On the zone's boundary, where a wave doubles the cell, the lowest mode at each point is 24 cm⁻¹ at L, 26 cm⁻¹ at M and 28 cm⁻¹ at A. The softest has 77% of its kinetic energy on Au and 13% on Cs, and moves the atoms mostly perpendicular to c. Au moves furthest.", "Branches, with each element's share of their kinetic energy: 12 from 0 to 95 cm⁻¹ (69% Au, 25% Cs); 4 from 285 to 313 cm⁻¹ (87% S, 13% Au); 2 from 333 to 338 cm⁻¹ (91% S). The widest gap between them spans 190 cm⁻¹. The lowest gap runs from 95 to 285 cm⁻¹, and the frequency of its upper edge is 3.01 times that of its lower edge.", "The mean frequency is 138 cm⁻¹. By element it is 52 for Cs, 72 for Au and 281 for S. At 298 K the root-mean-square displacement along one axis, averaged over all directions, is 0.183 Å for Cs, 0.171 Å for Au and 0.177 Å for S.", "The zero-point energy is 25.7 meV per atom, and the vibrational free energy, with it, is −63 meV per atom at 298 K, −238 at 600 K and −531 at 1000 K. At 298 K the entropy is 46.8 and the heat capacity at constant volume 23.4 J/(K·mol of atoms), which is 94% of 3R. These leave out anharmonicity and thermal expansion.", "For this check both codes moved the atoms by about 0.025 Å, and not the first run's 0.003, so our test by energy that the electrons kept their state is looser. VASP's energy at rest isn't tested, since the codes' energies can't be compared.", "VASP repeated the forces on our DFT code's structure."], "run_times": {"this_calculation": ["Our DFT code, r²SCAN+rVV10 single point, 33 runs: from 9 s (6 atoms, 288 k-points) to 41 s (24 atoms, 72 k-points) on 16 vCPUs (AMD EPYC), summing to 12 min.", "phonopy, phonon spectrum and thermal properties from given force constants (6 atoms): 2 s on 4 vCPUs (AMD EPYC)."]}}], "notes_on_the_results": {"notes": ["The zone's boundary is listed only where a wave doubles the cell. The softest mode there has 77% of its kinetic energy on Au and 13% on Cs, and moves the atoms mostly perpendicular to c. Au moves furthest.", "The remaining notes are on the crystal's structure and ground state.", "Learned potentials relaxed some other structures of this formula and put them higher, and DFT didn't calculate them, so one may still be lower."]}, "run_times": {"this_property": ["Our DFT code, r²SCAN+rVV10 single point (6 atoms, 288 k-points): 13 s on 4 vCPUs (AMD EPYC).", "Our DFT code, r²SCAN+rVV10 single point, 33 runs: from 9 s (6 atoms, 288 k-points) to 47 s (24 atoms, 72 k-points) on 16 vCPUs (AMD EPYC), summing to 13 min.", "Our DFT code, r²SCAN DFPT permittivity and Born charges with their ground state (6 atoms, 150 k-points, further k-points of its own for the field's response): 17 s on 16 vCPUs (AMD EPYC).", "phonopy, phonon spectrum and thermal properties from given force constants (6 atoms): 2 s on 4 vCPUs (AMD EPYC).", "phonopy, phonon density of states from given force constants (6 atoms): 2 s on 4 vCPUs (AMD EPYC).", "phonopy, phonon dispersion from given force constants (6 atoms): 2 s on 4 vCPUs (AMD EPYC).", "Together these used 3.5 vCPU-hours."]}}